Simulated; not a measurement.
{"material": "Nb₃Sn on AlGaSb₂(001)", "family": "metallic compounds on III–V and II–VI semiconductors", "design": {"semiconductor": "AlGaSb2", "face": "(001)", "contact": "Nb3Sn"}, "name": "Nb₃Sn on AlGaSb₂(001)", "semiconductor": "AlGaSb2", "semiconductor_face": "(001)", "contact": "Nb3Sn", "contact_structure": "relaxed from COD 1523423", "contact_space_group": "Pm-3n", "spin": "none, so any magnetic order is left out", "terminating_element": null, "segregated_element": null, "method": "Periodic cells of alternating semiconductor and contact, each with two interfaces and its own orientation of the contact, which takes the strain. The learned potential PET-MAD chose each cell's endings and arrangement. Our DFT code then relaxed all but the semiconductor's middle in r²SCAN (PAW, 480 eV). A barrier joins r²SCAN's Fermi level to the bulk's HSE06 band edges through the electrostatic potential in that middle, with spin–orbit coupling in the valence edge. It and the interface energy are means of the cell's two interfaces. The interface energy is against the bulk semiconductor and the strained contact, whose strain energy is the learned potential's, at the chemical potentials given, which are in the middle of any range that is left free, and against the pure element for any added atoms. That with no reservoir has each cell at the potentials that favour it least, of those that the two crystals allow with the difference between the two mixed elements held as given. A relaxation has settled once its forces are under 0.12 eV/Å and the next step promises under 0.03 eV, or once they are under 0.35 eV/Å and two steps have gained under 0.03 eV.", "check_against_measurements": {"summary": "This method failed its comparison with measurements on such contacts. Against 47 published barriers of cleanly laid contacts on III–V crystals, nearly all pure metals and two on an antimony-covered face, it was 0.30 eV off (root mean square), and 0.19 eV too low on average. The difference between two contacts on one crystal was 0.22 eV off, which is worse than the 0.17 eV of predicting none, though the difference between two semiconductors under one metal did beat that. These compounds, the ordered alloys and interface energies are unchecked. So these values are this method's, and aren't known to be a real contact's.", "properties": {}}, "notes": ["with one cell, the barrier is that of the arrangement found, and another search could give a different one", "every interface is clean and at 0 K; the search lets the outer 3 to 4 Å of each crystal mix, which for a reactive metal can take up most or all of the contact, as that may be only 11 Å thick", "the search is short and can miss the lowest arrangement, and the barriers have no image lowering or band bending", "the k-mesh is shifted to leave out the zone's centre, so states at a band's very edge aren't sampled; a negative barrier means that the Fermi level lies in the band, and its size is rough", "VASP supplied the band edges' small steps from the k-mesh to the true extrema, and the spin–orbit shift", "the two mixed elements' chemical potentials differ as the energies of formation of AlSb and GaSb do, or as nearly as the contact allows", "AlGaSb₂ is an ordered crystal, which stands for the alloy with equal parts", "a parent compound's calculated gap is 0.2 to 0.4 eV too narrow, so this crystal's is probably narrower than the real alloy's"], "caution": "Some of these results are doubtful; see the notes after them.", "electron_barrier_eV": 0.55, "hole_barrier_eV": 0.29, "hse06_band_gap_eV": 0.85, "interface_energy_J_per_m2": 0.54, "interface_energy_with_no_reservoir_J_per_m2": 0.88, "values_are": "means over the cells", "cells_without_a_result": 0, "barrier_standard_error_eV": 0.15, "barrier_standard_error_is": "from the difference between a cell's two interfaces", "chemical_potentials_against_the_elements_eV": {"Al": -0.3, "Ga": -0.23, "Sb": -0.23, "Nb": -0.17, "Sn": -0.51}, "cells": [{"contact_face": "(110)", "contact_strains_percent": [0.6, -5.1], "area_angstrom2": 114.0, "formula": "Al23Ga24Nb72Sb55Sn18", "electron_barrier_eV": 0.55, "hole_barrier_eV": 0.29, "interface_energy_J_per_m2": 0.54, "rough_electron_barriers_at_the_semiconductors_upper_and_lower_faces_from_the_field_in_its_middle_eV": [0.7, 0.4], "k_mesh": [4, 2, 1], "largest_force_eV_per_angstrom": 0.051, "relaxation_settled": true, "thickest_mixed_layer_angstrom": 0.0, "contact_atoms": 90, "contact_atoms_over_3.6_angstrom_from_the_semiconductors": 54, "structure_from_the_learned_potential": {"lattice_angstrom": [[8.716, 0.0, 0.0], [0.0, 13.075, 0.0], [0.163, -6.278, 40.348]], "species": ["Sn", "Sn", "Sn", "Sn", "Sn", "Sn", "Nb", "Nb", "Nb", "Nb", "Nb", "Nb", "Nb", "Nb", "Nb", "Nb", "Nb", "Nb", "Nb", "Nb", "Nb", "Nb", "Nb", "Nb", "Sb", "Sb", "Sb", "Sb", "Sb", "Sb", "Al", "Al", "Al", "Al", "Sb", "Al", "Sb", "Sb", "Sb", "Sb", "Sb", "Sb", "Ga", "Ga", "Ga", "Ga", "Ga", "Ga", "Sb", "Sb", "Sb", "Sb", "Sb", "Sb", "Al", "Al", "Al", "Al", "Al", "Al", "Sb", "Sb", "Sb", "Sb", "Sb", "Sb", "Ga", "Ga", "Ga", "Ga", "Ga", "Ga", "Sb", "Sb", "Sb", "Sb", "Sb", "Sb", "Al", "Al", "Al", "Al", "Al", "Al", "Sb", "Sb", "Sb", "Sb", "Sb", "Sb", "Ga", "Ga", "Ga", "Ga", "Ga", "Ga", "Sb", "Sb", "Sb", "Sb", "Sb", "Sb", "Al", "Al", "Al", "Al", "Al", "Al", "Sb", "Sb", "Sb", "Sb", "Sb", "Sb", "Ga", "Ga", "Ga", "Ga", "Ga", "Ga", "Sb", "Sb", "Sb", "Sb", "Sb", "Sb", "Nb", "Nb", "Nb", "Nb", "Nb", "Nb", "Nb", "Nb", "Nb", "Nb", "Nb", "Nb", "Nb", "Nb", "Nb", "Nb", "Nb", "Nb", "Sn", "Sn", "Sn", "Sn", "Sn", "Sn", "Nb", "Nb", "Nb", "Nb", "Nb", "Nb", "Nb", "Nb", "Nb", "Nb", "Nb", "Nb", "Nb", "Nb", "Nb", "Nb", "Nb", "Nb", "Sn", "Sn", "Sn", "Sn", "Sn", "Sn", "Nb", "Nb", "Nb", "Nb", "Nb", "Nb", "Nb", "Nb", "Nb", "Nb", "Nb", "Nb", "Nb", "Nb", "Nb", "Nb", "Nb", "Nb"], "cartesian_positions_angstrom": [[2.645, 10.937, -16.276], [1.192, 6.54, -16.233], [7.014, 10.951, -16.237], [5.554, 6.528, -16.189], [8.477, 2.218, -16.148], [4.085, 2.214, -16.133], [0.492, 9.287, -15.316], [3.359, 8.206, -15.284], [0.435, 12.563, -15.177], [6.32, 0.595, -15.141], [3.421, 4.928, -15.108], [6.233, 3.821, -15.069], [6.297, 8.745, -14.418], [3.341, 13.091, -14.364], [4.824, 10.916, -14.384], [0.478, 4.395, -14.331], [7.73, 6.567, -14.268], [1.921, 2.198, -14.08], [2.027, 10.468, -13.429], [1.899, 7.032, -13.41], [7.795, 1.703, -13.275], [7.549, 11.31, -13.281], [4.738, 2.72, -13.195], [4.957, 6.131, -13.199], [8.636, 8.757, -12.562], [4.061, 8.777, -12.517], [5.466, 13.054, -12.432], [1.125, 12.922, -12.374], [2.624, 4.525, -12.344], [7.095, 4.426, -12.324], [2.147, 2.094, -11.151], [6.594, 7.264, -11.006], [6.506, 2.128, -10.781], [2.174, 10.76, -10.747], [6.634, 10.142, -10.686], [2.181, 6.777, -10.704], [4.258, 2.218, -9.343], [0.052, 2.18, -9.33], [4.455, 6.601, -9.306], [8.649, 6.522, -9.276], [4.317, 10.964, -9.144], [0.132, 10.8, -9.002], [-0.006, 0.042, -7.702], [8.697, 4.352, -7.724], [8.725, 8.572, -7.616], [4.369, 0.092, -7.687], [4.359, 4.416, -7.749], [4.352, 8.732, -7.688], [6.537, 13.075, -6.152], [6.537, 4.358, -6.152], [6.537, 8.716, -6.152], [2.179, 0.0, -6.152], [2.179, 4.358, -6.152], [2.179, 8.716, -6.152], [6.537, 10.896, -4.608], [6.537, 2.179, -4.608], [6.537, 6.537, -4.608], [2.179, 10.896, -4.608], [2.179, 2.179, -4.608], [2.179, 6.537, -4.608], [0.0, 10.896, -3.064], [8.716, 2.179, -3.064], [8.716, 6.537, -3.064], [4.358, 10.896, -3.064], [4.358, 2.179, -3.064], [4.358, 6.537, -3.064], [0.0, 0.0, -1.532], [8.716, 4.358, -1.532], [8.716, 8.716, -1.532], [4.358, 0.0, -1.532], [4.358, 4.358, -1.532], [4.358, 8.716, -1.532], [6.537, 13.075, 0.0], [6.537, 4.358, 0.0], [6.537, 8.716, 0.0], [2.179, 0.0, 0.0], [2.179, 4.358, 0.0], [2.179, 8.716, 0.0], [6.537, 10.896, 1.544], [6.537, 2.179, 1.544], [6.537, 6.537, 1.544], [2.179, 10.896, 1.544], [2.179, 2.179, 1.544], [2.179, 6.537, 1.544], [0.0, 10.896, 3.088], [8.716, 2.179, 3.088], [8.716, 6.537, 3.088], [4.358, 10.896, 3.088], [4.358, 2.179, 3.088], [4.358, 6.537, 3.088], [0.0, 0.0, 4.62], [8.716, 4.358, 4.62], [8.716, 8.716, 4.62], [4.358, 0.0, 4.62], [4.358, 4.358, 4.62], [4.358, 8.716, 4.62], [6.537, 13.075, 6.152], [6.537, 4.358, 6.152], [6.537, 8.716, 6.152], [2.179, 0.0, 6.152], [2.179, 4.358, 6.152], [2.179, 8.716, 6.152], [6.561, 10.887, 7.682], [6.486, 2.164, 7.634], [6.477, 6.554, 7.706], [2.32, 10.915, 7.715], [2.159, 2.196, 7.714], [2.06, 6.502, 7.748], [0.071, 10.937, 9.108], [8.628, 2.156, 9.18], [4.371, 2.117, 9.219], [4.286, 6.469, 9.239], [4.486, 10.91, 9.356], [8.584, 6.592, 9.373], [7.78, 4.284, 10.65], [5.062, 4.296, 10.709], [4.121, 8.639, 10.85], [0.118, 13.056, 10.834], [0.123, 8.917, 10.889], [5.186, 0.059, 10.945], [5.816, 6.962, 12.743], [2.717, 11.174, 12.741], [4.17, 2.409, 12.738], [7.129, 11.06, 12.75], [1.448, 6.756, 12.758], [8.625, 2.517, 12.793], [6.447, 4.244, 13.291], [6.337, 0.657, 13.432], [3.605, 8.587, 13.516], [0.635, 12.937, 13.493], [0.539, 9.352, 13.55], [3.564, 5.085, 13.58], [3.51, 0.251, 14.548], [0.649, 4.663, 14.597], [4.951, 11.166, 14.631], [7.932, 6.83, 14.654], [6.443, 9.007, 14.671], [2.076, 2.475, 14.646], [5.044, 3.019, 15.406], [4.951, 6.297, 15.455], [7.919, 11.721, 15.462], [7.827, 1.927, 15.468], [2.128, 7.362, 15.508], [2.029, 10.646, 15.508], [7.147, 4.643, 16.433], [5.707, 0.288, 16.432], [1.328, 0.291, 16.459], [4.238, 9.007, 16.498], [2.837, 4.642, 16.48], [8.636, 9.007, 16.511], [6.432, 10.677, 17.439], [0.627, 6.292, 17.434], [3.536, 1.948, 17.409], [6.44, 7.336, 17.443], [0.622, 2.991, 17.415], [3.527, 11.715, 17.435], [3.538, 6.82, 18.36], [6.438, 2.466, 18.322], [0.629, 11.196, 18.362], [5.001, 4.646, 18.408], [7.874, 0.285, 18.404], [2.082, 9.007, 18.44], [4.98, 9.513, 19.341], [7.889, 5.159, 19.319], [2.074, 0.792, 19.313], [7.904, 8.502, 19.35], [2.086, 4.135, 19.319], [4.994, 12.848, 19.318], [1.359, 6.827, 20.314], [4.26, 2.461, 20.289], [7.161, 11.177, 20.32], [5.723, 6.836, 20.315], [8.616, 2.461, 20.29], [2.811, 11.186, 20.319], [3.543, 8.499, 21.315], [6.445, 4.143, 21.264], [0.629, 12.85, 21.285], [3.541, 5.158, 21.271], [6.431, 0.789, 21.283], [0.625, 9.52, 21.323], [0.62, 4.648, 22.181], [3.552, 0.28, 22.203], [6.438, 9.009, 22.248], [2.08, 2.453, 22.246], [4.983, 11.161, 22.307], [7.902, 6.856, 22.288], [2.078, 7.357, 23.19], [5.006, 2.972, 23.16], [7.882, 11.67, 23.195], [4.995, 6.344, 23.181], [7.88, 1.936, 23.167], [2.1, 10.661, 23.198]]}, "structure_relaxed_in_r2scan": {"lattice_angstrom": [[8.716, 0.0, 0.0], [0.0, 13.075, 0.0], [0.129, -6.261, 40.337]], "species": ["Sn", "Sn", "Sn", "Sn", "Sn", "Sn", "Nb", "Nb", "Nb", "Nb", "Nb", "Nb", "Nb", "Nb", "Nb", "Nb", "Nb", "Nb", "Nb", "Nb", "Nb", "Nb", "Nb", "Nb", "Sb", "Sb", "Sb", "Sb", "Sb", "Sb", "Al", "Al", "Al", "Al", "Sb", "Al", "Sb", "Sb", "Sb", "Sb", "Sb", "Sb", "Ga", "Ga", "Ga", "Ga", "Ga", "Ga", "Sb", "Sb", "Sb", "Sb", "Sb", "Sb", "Al", "Al", "Al", "Al", "Al", "Al", "Sb", "Sb", "Sb", "Sb", "Sb", "Sb", "Ga", "Ga", "Ga", "Ga", "Ga", "Ga", "Sb", "Sb", "Sb", "Sb", "Sb", "Sb", "Al", "Al", "Al", "Al", "Al", "Al", "Sb", "Sb", "Sb", "Sb", "Sb", "Sb", "Ga", "Ga", "Ga", "Ga", "Ga", "Ga", "Sb", "Sb", "Sb", "Sb", "Sb", "Sb", "Al", "Al", "Al", "Al", "Al", "Al", "Sb", "Sb", "Sb", "Sb", "Sb", "Sb", "Ga", "Ga", "Ga", "Ga", "Ga", "Ga", "Sb", "Sb", "Sb", "Sb", "Sb", "Sb", "Nb", "Nb", "Nb", "Nb", "Nb", "Nb", "Nb", "Nb", "Nb", "Nb", "Nb", "Nb", "Nb", "Nb", "Nb", "Nb", "Nb", "Nb", "Sn", "Sn", "Sn", "Sn", "Sn", "Sn", "Nb", "Nb", "Nb", "Nb", "Nb", "Nb", "Nb", "Nb", "Nb", "Nb", "Nb", "Nb", "Nb", "Nb", "Nb", "Nb", "Nb", "Nb", "Sn", "Sn", "Sn", "Sn", "Sn", "Sn", "Nb", "Nb", "Nb", "Nb", "Nb", "Nb", "Nb", "Nb", "Nb", "Nb", "Nb", "Nb", "Nb", "Nb", "Nb", "Nb", "Nb", "Nb"], "cartesian_positions_angstrom": [[2.675, 10.927, -16.274], [1.223, 6.532, -16.243], [7.044, 10.929, -16.23], [5.574, 6.523, -16.189], [8.491, 2.206, -16.16], [4.131, 2.199, -16.144], [0.539, 9.27, -15.295], [3.365, 8.207, -15.267], [0.464, 12.559, -15.19], [6.362, 0.564, -15.147], [3.444, 4.897, -15.12], [6.26, 3.825, -15.094], [6.311, 8.724, -14.434], [3.393, 13.084, -14.389], [4.854, 10.906, -14.346], [0.486, 4.388, -14.375], [7.75, 6.554, -14.278], [1.95, 2.184, -14.144], [2.076, 10.452, -13.439], [1.91, 7.027, -13.425], [7.829, 1.684, -13.269], [7.511, 11.287, -13.279], [4.735, 2.713, -13.192], [5.015, 6.128, -13.198], [8.664, 8.764, -12.544], [4.058, 8.727, -12.498], [5.533, 13.09, -12.422], [1.136, 12.908, -12.393], [2.653, 4.518, -12.363], [7.078, 4.388, -12.352], [2.148, 2.089, -11.185], [6.546, 7.319, -10.984], [6.491, 2.161, -10.748], [2.178, 10.769, -10.756], [6.621, 10.159, -10.667], [2.122, 6.74, -10.71], [4.23, 2.23, -9.342], [0.071, 2.182, -9.344], [4.404, 6.596, -9.308], [8.592, 6.522, -9.268], [4.306, 10.983, -9.128], [0.126, 10.812, -9.012], [-0.003, 0.052, -7.693], [8.697, 4.352, -7.714], [8.726, 8.586, -7.615], [4.365, 0.109, -7.678], [4.357, 4.422, -7.733], [4.354, 8.73, -7.685], [6.537, 13.075, -6.152], [6.537, 4.358, -6.152], [6.537, 8.716, -6.152], [2.179, 0.0, -6.152], [2.179, 4.358, -6.152], [2.179, 8.716, -6.152], [6.537, 10.896, -4.608], [6.537, 2.179, -4.608], [6.537, 6.537, -4.608], [2.179, 10.896, -4.608], [2.179, 2.179, -4.608], [2.179, 6.537, -4.608], [0.0, 10.896, -3.064], [8.716, 2.179, -3.064], [8.716, 6.537, -3.064], [4.358, 10.896, -3.064], [4.358, 2.179, -3.064], [4.358, 6.537, -3.064], [0.0, 0.0, -1.532], [8.716, 4.358, -1.532], [8.716, 8.716, -1.532], [4.358, 0.0, -1.532], [4.358, 4.358, -1.532], [4.358, 8.716, -1.532], [6.537, 13.075, 0.0], [6.537, 4.358, 0.0], [6.537, 8.716, 0.0], [2.179, 0.0, 0.0], [2.179, 4.358, 0.0], [2.179, 8.716, 0.0], [6.537, 10.896, 1.544], [6.537, 2.179, 1.544], [6.537, 6.537, 1.544], [2.179, 10.896, 1.544], [2.179, 2.179, 1.544], [2.179, 6.537, 1.544], [0.0, 10.896, 3.088], [8.716, 2.179, 3.088], [8.716, 6.537, 3.088], [4.358, 10.896, 3.088], [4.358, 2.179, 3.088], [4.358, 6.537, 3.088], [0.0, 0.0, 4.62], [8.716, 4.358, 4.62], [8.716, 8.716, 4.62], [4.358, 0.0, 4.62], [4.358, 4.358, 4.62], [4.358, 8.716, 4.62], [6.537, 13.075, 6.152], [6.537, 4.358, 6.152], [6.537, 8.716, 6.152], [2.179, 0.0, 6.152], [2.179, 4.358, 6.152], [2.179, 8.716, 6.152], [6.554, 10.889, 7.684], [6.496, 2.163, 7.643], [6.494, 6.549, 7.715], [2.335, 10.915, 7.72], [2.159, 2.197, 7.724], [2.075, 6.503, 7.754], [0.076, 10.906, 9.121], [8.632, 2.133, 9.219], [4.381, 2.131, 9.237], [4.301, 6.494, 9.263], [4.496, 10.934, 9.384], [8.6, 6.564, 9.4], [7.762, 4.271, 10.66], [5.086, 4.326, 10.721], [4.104, 8.66, 10.871], [0.205, 12.991, 10.841], [0.1, 8.889, 10.912], [5.254, 0.098, 10.911], [5.759, 6.906, 12.771], [2.704, 11.149, 12.737], [4.215, 2.47, 12.766], [7.185, 11.139, 12.745], [1.481, 6.816, 12.748], [8.6, 2.464, 12.784], [6.51, 4.234, 13.307], [6.289, 0.686, 13.456], [3.649, 8.61, 13.529], [0.694, 12.947, 13.5], [0.508, 9.356, 13.564], [3.519, 5.104, 13.603], [3.516, 0.257, 14.536], [0.664, 4.669, 14.563], [4.97, 11.193, 14.612], [7.929, 6.832, 14.629], [6.445, 9.025, 14.62], [2.074, 2.485, 14.637], [5.075, 3.021, 15.418], [4.935, 6.321, 15.475], [7.947, 11.721, 15.455], [7.818, 1.952, 15.457], [2.153, 7.349, 15.504], [2.001, 10.671, 15.493], [7.162, 4.673, 16.437], [5.715, 0.283, 16.439], [1.327, 0.311, 16.468], [4.237, 9.037, 16.492], [2.844, 4.633, 16.481], [8.638, 8.994, 16.5], [6.444, 10.682, 17.439], [0.642, 6.305, 17.441], [3.539, 1.943, 17.416], [6.434, 7.344, 17.44], [0.623, 2.998, 17.427], [3.524, 11.716, 17.437], [3.527, 6.835, 18.312], [6.445, 2.475, 18.257], [0.632, 11.198, 18.314], [5.009, 4.657, 18.406], [7.876, 0.288, 18.417], [2.079, 9.017, 18.449], [4.987, 9.506, 19.338], [7.892, 5.15, 19.32], [2.089, 0.789, 19.316], [7.887, 8.525, 19.335], [2.083, 4.167, 19.319], [4.988, 12.877, 19.314], [1.355, 6.84, 20.313], [4.265, 2.479, 20.277], [7.156, 11.187, 20.316], [5.717, 6.841, 20.311], [8.61, 2.464, 20.283], [2.81, 11.19, 20.316], [3.539, 8.518, 21.307], [6.447, 4.168, 21.261], [0.625, 12.864, 21.267], [3.54, 5.151, 21.259], [6.429, 0.784, 21.279], [0.619, 9.513, 21.303], [0.616, 4.65, 22.149], [3.548, 0.299, 22.169], [6.436, 9.016, 22.214], [2.077, 2.461, 22.263], [4.974, 11.17, 22.337], [7.906, 6.858, 22.317], [2.081, 7.357, 23.19], [4.996, 2.964, 23.145], [7.888, 11.685, 23.179], [4.984, 6.341, 23.17], [7.877, 1.951, 23.145], [2.086, 10.667, 23.188]]}}], "notes_on_the_results": {"notes": ["in cell 1 the two interfaces together are rich in the semiconductor's anions, as the search could choose among a face's endings and add atoms; a real contact with fewer to draw on could have another barrier", "the search could add or remove atoms at the chemical potentials given, as if from a reservoir, and the interface energy includes what that gained; had the two crystals been their only source, with pure elements left over or the alloy's proportions shifted, the same cells would give 0.88 J/m², or less if those elements reacted in turn", "along (001) this ordered alloy is a stack of pure planes, and the search tried only three of each face's four endings, so which parent compound's layer meets the contact, and a surplus of up to a plane, may come from that limit or from only a slight preference"]}, "run_times": ["structure search with the learned potential PET-MAD (192 atoms): 770 s on 16 vCPUs (AMD EPYC).", "r²SCAN relaxation in our DFT code (192 atoms): 313 s on 60 vCPUs (AMD EPYC).", "r²SCAN single point in our DFT code (192 atoms): 1,260 s on 60 vCPUs (Intel Xeon)."]}